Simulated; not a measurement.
{"formula": "MoSi2", "space_group": "P6_222", "property": "a dopant's or impurity's charge states, levels and formation energy", "of": {"defect": "Ge on Si's site"}, "series": ["Guests on Si's site in MoSi2 (P6_222)", "Ge on Si's site in different crystals"], "results": {"r²SCAN": {"method": {"name": "r²SCAN supercell at one k-point, searched from several starting structures in PBEsol, corrected for its size, and set against HSE06's band edges, with the energies of the states that are stable or nearly so from a larger supercell of 162 atoms at four k-points", "program": "VASP 6.6.1 for the supercells and the alignment of the band edges, and our DFT code for the host's permittivities, gap in HSE06 and competing phases, with our own scripts for the search, the relaxations and the size correction", "known_error": "As it's run here, against 16 measured levels of s and p elements on a site (12 in Si or Ge), this method was 0.09 eV off on average, or 7% of the gap (34% at worst), where guessing mid-gap is 31% off. That passed our mark. It gave no value for 2 more. For impurities of all sorts it missed our pass mark in Ge, since it lacked over a fifth of the levels and it often mistook the change from one guest to another: 29 levels were 24% of the gap off on average, and mostly too high. The tests of the method as it's run here weren't blind: the calculation, and our rules for which values count, were refined after results on those cases had been seen, though nothing was fitted to them. Formation energies were checked only for 8 interstitial 3d metals in Si, and were 0.43 eV (16%) from measured ones on average, and mostly too low.", "formation_energies": "They are VASP's, all shifted by under 0.01 eV, which is our DFT code's difference from it on single points at a charge of 0, each with its own elements. That is because VASP's PAW files here are lighter."}, "values": {"host_band_gap_in_HSE06_eV": 0.54, "stable_charges": [0], "transition_levels": [], "formation_energy_with_fermi_level_at_valence_band_top_eV": {"0": 0.36, "-2": 2.3}, "formation_energy_with_fermi_level_in_mid_gap_eV": 0.36, "growth_for_these_energies": {"favours_the_defect": "most", "chemical_potentials_from_elements_at_0_K_eV": {"Ge": -0.11, "Si": -0.49}, "in_equilibrium_with": ["solid MoGeSi from Alexandria"]}}, "bader_charges": {"method": "Bader's partition of r²SCAN's density in our DFT code, on VASP's structures and spins, in units of e. They are usually much smaller than formal charges.", "doubt": "For this defect, or for many in silicon, our DFT code warned of the partition, or left some electrons in basins without a nucleus. So all these charges may be far off.", "by_the_cell's_charge": {"0": {"guest": -0.21, "atom_that_it_replaces": -0.09, "nearest_neighbours": [{"element": "Mo", "count": 5, "mean_charge": 0.19, "in_the_perfect_crystal": 0.18}, {"element": "Si", "count": 7, "mean_charge": -0.09, "in_the_perfect_crystal": -0.09}]}}}, "second_code": {"method": "Our DFT code repeated the stable states in r²SCAN as single points on VASP's structures and spins, with its own PAW files and its own energies of the elements. It then searched each for a lower electronic state, with the spin free and the atoms held. The structures, the band edges, any change in a larger supercell and any hydrogen-like estimate are taken from the first calculation, so those aren't checked.", "formation_energy_from_the_elements_in_mid_gap": {"VASP_eV": 0.75, "dft_eV": 0.74, "difference_as_percent": -0.5}, "search_by_charge": {"0": "It found no state more than 0.05 eV lower."}}}, "HSE06": {"method": {"name": "HSE06 supercell at one k-point, with the atoms relaxed from where r²SCAN left them after a search in PBEsol, and corrected for its size, with r²SCAN's changes of energy in a larger supercell of 162 atoms at four k-points", "program": "Our DFT code, after the semilocal runs in VASP 6.6.1, with our own scripts for the search, the relaxations and the size correction", "known_error": "As it's run here, against 18 measured levels of s and p elements on a site (13 in Si or Ge), this method was 0.08 eV off on average, or 9% of the gap (36% at worst), and mostly too high, where guessing mid-gap is 32% off. That passed our mark. For impurities of all sorts it missed our pass mark in Ge, since it lacked over a fifth of the levels and it often mistook the change from one guest to another: 30 levels were 24% of the gap off on average, and mostly too high. The tests of the method as it's run here weren't blind: the calculation, and our rules for which values count, were refined after results on those cases had been seen, though nothing was fitted to them."}, "values": {"host_band_gap_eV": 0.54, "stable_charges": [0], "transition_levels": []}}, "DD-RSH-CAM": {"method": {"name": "DD-RSH-CAM supercell at one k-point, with the atoms relaxed from where r²SCAN left them after a search in PBEsol, and corrected for its size, with r²SCAN's changes of energy in a larger supercell of 162 atoms at four k-points", "program": "Our DFT code, after the semilocal runs in VASP 6.6.1, with our own scripts for the search, the relaxations and the size correction", "known_error": "As it's run here, against 16 measured levels of s and p elements on a site (13 in Si or Ge), this method was 0.10 eV off on average, or 10% of the gap (42% at worst), and mostly too high, where guessing mid-gap is 31% off. That passed our mark. It gave no value for 2 more. For impurities of all sorts it missed our pass mark in Ge, since it lacked over a fifth of the levels and it often mistook the change from one guest to another: 30 levels were 23% of the gap off on average, and mostly too high. The tests of the method as it's run here weren't blind: the calculation, and our rules for which values count, were refined after results on those cases had been seen, though nothing was fitted to them."}, "values": {"host_band_gap_eV": 0.36, "stable_charges": [0], "transition_levels": []}}}, "agreement": "The functionals r²SCAN, HSE06 and DD-RSH-CAM agree that this defect stays neutral, with no donor or acceptor level. These results aren't independent: the hybrids start from r²SCAN's structures and spins, or from each other's, and try no other charge, and r²SCAN takes HSE06's band edges.", "formation_energy_from_the_elements_in_mid_gap": {"about": "The guest comes from its element at 0 K, and any atom that it replaces returns to its own, so no compound limits their chemical potentials. The Fermi level is in the middle of HSE06's gap, and each method has its own lowest charge there. The elements have r²SCAN's structures and magnetic orders in each method, but for weak moments and moves worth under 0.05 eV, and any change that r²SCAN found in a larger supercell is added in each. Unless it's noted otherwise, the r²SCAN and rev-vdW-DF2 values are VASP's, shifted by our DFT code's difference from it on single points in r²SCAN. The HSE06 value comes from the same code and supercells as its levels, with no dispersion forces. The rev-vdW-DF2 value comes from single points in VASP on r²SCAN's structures and spins, at each charge within 0.5 eV of the lowest in r²SCAN. HSE06's and rev-vdW-DF2's formation energies haven't been checked against measurements.", "r²SCAN": {"program": "VASP, shifted towards our DFT code", "charge": 0, "energy_eV": 0.74}, "HSE06": {"program": "our DFT code", "charge": 0, "energy_eV": 0.7, "by_charge_with_fermi_level_at_valence_band_top_eV": {"0": 0.7}}, "rev-vdW-DF2": {"program": "VASP, shifted towards our DFT code", "charge": 0, "energy_eV": 0.69}, "agreement": {"on_the_sign": "they agree", "spread_eV": 0.05, "spread_as_percent_of_the_mean_size": 7}}, "explaining_quantities": {"about": "These are for the first supercell, and the charges that came out stable, except those whose energy is only an estimate. Each functional relaxes from the last one's structure, and stops once it's predicted to gain under 8 meV more (16 in r²SCAN, after its first step), so distances may be a few hundredths of an Å off its own minimum, or still the last one's. One k-point can split bonds that should be equal, by as much as 6% for a soft centre in a narrow gap, and so a splitting of that size doesn't show a real distortion. A guest's move off its site may be false too. Orbitals are Kohn–Sham ones at the supercell's one k-point, which misses the band edges, and count from that functional's own valence-band top with no correction for the cell's charge, so they aren't transition levels. The nearest atoms needn't all be bonded.", "host_band_edges_on_r²SCAN's_structure_with_the_mean_potentials_aligned": {"r²SCAN": {"valence_band_top_eV": 0.0, "conduction_band_bottom_eV": 0.16}, "HSE06": {"valence_band_top_eV": -0.21, "conduction_band_bottom_eV": 0.32}}, "host_static_permittivity_in_r²SCAN_principal_values": [47.0, 55.0, 55.0], "r²SCAN": {"moments_and_shares": "within VASP's atomic spheres", "nearest_atoms_of_the_replaced_atom_Å": {"Si": [2.54, 2.56, 2.6, 2.66, 2.68, 3.14, 3.15], "Mo": [2.56, 2.57, 2.63, 2.64, 2.67]}, "by_charge": {"0": {"no_atom_moved_in_this_functional": true, "nearest_atoms_Å": {"Si": [2.58, 2.59, 2.63, 2.69, 2.71, 3.14, 3.14], "Mo": [2.58, 2.6, 2.65, 2.66, 2.7]}, "guest_off_its_site_Å": 0.01, "largest_move_of_a_host_atom_Å": 0.04, "the_cell's_moment_μB": 0, "highest_filled_orbital": {"eV": -0.34, "percent_on_the_guest": 0}, "lowest_empty_orbital": {"eV": 0.57, "percent_on_the_guest": 1}}}}, "HSE06": {"moments_and_shares": "Hirshfeld's and Voronoi's, in our DFT code", "nearest_atoms_of_the_replaced_atom_Å": {"Si": [2.54, 2.56, 2.6, 2.66, 2.68, 3.14, 3.15], "Mo": [2.56, 2.57, 2.63, 2.64, 2.67]}, "by_charge": {"0": {"no_atom_moved_in_this_functional": true, "nearest_atoms_Å": {"Si": [2.58, 2.59, 2.63, 2.69, 2.71, 3.14, 3.14], "Mo": [2.58, 2.6, 2.65, 2.66, 2.7]}, "guest_off_its_site_Å": 0.01, "largest_move_of_a_host_atom_Å": 0.04, "the_cell's_moment_μB": 0, "highest_filled_orbital": {"eV": -0.37, "percent_on_the_guest": 0}, "lowest_empty_orbital": {"eV": 0.95, "percent_on_the_guest": 1}}}}, "DD-RSH-CAM": {"moments_and_shares": "Hirshfeld's and Voronoi's, in our DFT code", "nearest_atoms_of_the_replaced_atom_Å": {"Si": [2.54, 2.56, 2.6, 2.66, 2.68, 3.14, 3.15], "Mo": [2.56, 2.57, 2.63, 2.64, 2.67]}, "by_charge": {"0": {"no_atom_moved_in_this_functional": true, "nearest_atoms_Å": {"Si": [2.58, 2.59, 2.63, 2.69, 2.71, 3.14, 3.14], "Mo": [2.58, 2.6, 2.65, 2.66, 2.7]}, "guest_off_its_site_Å": 0.01, "largest_move_of_a_host_atom_Å": 0.04, "the_cell's_moment_μB": 0, "highest_filled_orbital": {"eV": -0.37, "percent_on_the_guest": 1}, "lowest_empty_orbital": {"eV": 0.76, "percent_on_the_guest": 1}}}}}, "structure": {"host": {"relaxed_in": "r²SCAN", "relaxed_by": "our DFT code", "cell": {"a": 4.584, "c": 6.577}, "sites": [["Mo", "3c", 0.5, 0, 0], ["Si", "6i", 0.1639, 0.3278, 0]], "starting_structure": "a calculated one from the Materials Project"}, "defect_in_r²SCAN": {"supercell_vectors_Å": [[0.0, -7.94, -6.577], [0.0, -7.94, 6.577], [-9.168, 0.0, -6.577]], "the_16_nearest_atoms_from_the_guest_by_charge_Å": {"0": [["Si", 1.13, -0.65, -2.22], ["Mo", 1.15, 0.7, 2.2], ["Si", -1.16, -0.65, 2.22], ["Mo", -1.17, 0.7, -2.21], ["Si", -0.01, -2.63, 0.0], ["Mo", 2.31, -1.31, 0.0], ["Mo", -2.32, -1.31, 0.0], ["Si", 2.3, 1.39, 0.0], ["Mo", 0.0, 2.7, 0.0], ["Si", -2.33, 1.39, -0.01], ["Si", 1.13, -1.94, 2.19], ["Si", -1.14, -1.94, -2.19], ["Si", 1.16, 2.03, -2.19], ["Si", -1.17, 2.03, 2.19], ["Mo", -1.16, -3.28, 2.19], ["Mo", 1.14, -3.28, -2.2]]}}}, "notes": {"on all the methods": ["Charges from +2 to −2 were calculated, in a supercell of 72 atoms whose images lie 10.3 Å apart. There, at one mean-value k-point, away from Γ, VASP relaxed 26 defect structures with PBEsol, and then, with r²SCAN, the best at each charge that the defect held. A relaxation stops, often at its first step in the second functional, once it is predicted to gain under 4 meV more in the first or 8 meV in the second (16 after its first step), and that gain is counted. One that runs out of steps may have up to 50 meV left. The size correction (after Kumagai and Oba) uses a static permittivity of 47 to 55 by axis. That permittivity may not be converged. Of the structures in PBEsol, 4 began from random distortions, at a charge of 0. Where PBEsol left other forms near the best there, the lowest few were relaxed in r²SCAN too. That stage found no clearly lower state that is counted.", "At a charge of 0, it has 5 Mo at 2.58 to 2.70 Å and 7 Si at 2.58 to 3.14 Å, where Si had 7 Si at 2.55 to 3.14 Å and 5 Mo at 2.57 to 2.67 Å.", "An electron that might trap itself beside it wasn't sought.", "Only the nearest neighbours are listed, so longer bonds may be left out.", "Every value leaves out spin–orbit coupling, which in r²SCAN hardly changes the host's gap.", "The host was relaxed with its symmetry kept. On a coarser k-mesh that both codes took, VASP's gap with the supercell's PAW files differs from our DFT code's in HSE06 by +0.002 eV (+0.4%), and in DD-RSH-CAM by −0.005 eV (−1.4%).", "DD-RSH-CAM's share of exact exchange comes from the electronic permittivity in r²SCAN, and wasn't made self-consistent. Fitted to the screening in the random-phase approximation on r²SCAN's bands, its inverse range is 1.50 Å⁻¹.", "The search can still miss a lower structure. In 91 settled defects of a random sample, twelve further random starting structures at each charge that they held lowered the least energy at some Fermi level by over 0.1 eV in 11, in r²SCAN's first supercell. The median of those falls was 0.4 eV (17% of the gap), and the largest 1.9 eV. Counting unstable charges too, 27 of 424 states fell by over 0.1 eV. This record's values include no such further random structures.", "To scale any error here, 0.1 eV is 19% of this crystal's gap in HSE06. The tests and other runs of ours that the methods' notes cite mostly used earlier builds of the programs."], "on r²SCAN": ["Aligned by the mean electrostatic potential, HSE06's valence-band top lies 0.21 eV below r²SCAN's, and its conduction-band bottom 0.16 eV above r²SCAN's, whose gap is 0.16 eV with the supercell's settings. Unless it is said below, a deep level stays put while those edges move, so its depth changes by that edge's shift.", "With r²SCAN, VASP also relaxed the states that are stable or nearly so in a larger supercell, of 162 atoms whose images lie 13.2 Å apart, and corrected them likewise. That changed their energies by 0.00 eV at 0. In that cell they and the perfect crystal were last relaxed with four k-points in place of one, which by itself changed their energies by up to 0.01 eV. The results include those changes, while the structures are the first cell's. Any other charge takes the change of the nearest one that was repeated. Counting from the valence-band top, the first cell alone gave no level in the gap.", "The defect is neutral at every Fermi level, with no level in the gap. No negative state was found to be stable in the gap (though the crossing (0/−2) lies only 0.43 eV inside the conduction band).", "At a charge of −2, where it isn't stable, the last carriers may be the band's own, which only so small a cell holds near the defect.", "The chemical potentials rest on energies at 0 K in r²SCAN, by our DFT code, of the elements, the host and any competing phases, each relaxed within its symmetry and searched for lower magnetic states in small cells. Those phases were picked from lists of known and predicted crystals by earlier calculations and learned potentials' estimates, so one may have been missed. Unmeasured cells that seem to be only the host with a little of the guest weren't counted.", "The formation energy depends only on the difference between the two chemical potentials, and other pairs may give the same.", "The potentials depend on a compound of which our lists have no measured structure. If it isn't really so stable, the defect would usually cost less."], "on HSE06": ["Our DFT code then relaxed the perfect cell and two of the defect's structures in HSE06, on the same lattice. The perfect cell's atoms hardly moved. The valence-band top and the gap of 0.54 eV are HSE06's by our DFT code for the crystal's own cell, whose atoms were relaxed likewise, but on a k-mesh and with its symmetry kept. That hardly changed the gap.", "At each structure's end our DFT code searched for a lower electronic state, with the net spin free. The atoms were held in that search, so it can miss a state that is lower only once they have moved. For the states that count it found none more than 0.03 eV lower.", "With r²SCAN, VASP also relaxed the states that are stable or nearly so in a larger supercell, of 162 atoms whose images lie 13.2 Å apart, and corrected them likewise. That changed their energies by 0.00 eV at 0. In that cell they and the perfect crystal were last relaxed with four k-points in place of one, which by itself changed their energies by up to 0.01 eV. HSE06 wasn't run in that cell, and its energies at those charges are given the same changes. Any other charge takes the change of the nearest one that was repeated.", "The defect is neutral at every Fermi level, with no level found in the gap. No positive state was found to be stable in the gap. No negative state was found to be stable in the gap (though the crossing (0/−2) lies only 0.29 eV inside the conduction band).", "Counting from the valence-band top, the study from r²SCAN's energies, in the same gap, has no level in the gap.", "The defect's own relaxation in HSE06 gained 0.00 eV at 0 and 0.01 eV at −2."], "on DD-RSH-CAM": ["Our DFT code then relaxed the perfect cell and two of the defect's structures in DD-RSH-CAM, on the same lattice. The perfect cell's atoms hardly moved. The valence-band top and the gap of 0.36 eV are DD-RSH-CAM's by our DFT code for the crystal's own cell, whose atoms were relaxed likewise, but on a k-mesh and with its symmetry kept. That hardly changed the gap. DD-RSH-CAM's share of exact exchange falls from 100% at short range to 4% at long range, which is the inverse of the crystal's electronic permittivity, and is half way between at 0.3 Å. Where a band edge is made of d levels whose shell isn't full, DD-RSH-CAM's gap can be far too wide: by 1 to 3 eV in the monoxides from MnO to NiO (Liu et al., 2020, J. Phys.: Condens. Matter 32, 015502). In our tests it is 0.7 eV too wide in TiO₂, whose shell is empty, and in LiCoO₂, whose cobalt has no moment, it is 6.5 eV where HSE06 gives 4.2.", "At each structure's end our DFT code searched for a lower electronic state, with the net spin free. The atoms were held in that search, so it can miss a state that is lower only once they have moved. For the states that count it found none more than 0.03 eV lower.", "With r²SCAN, VASP also relaxed the states that are stable or nearly so in a larger supercell, of 162 atoms whose images lie 13.2 Å apart, and corrected them likewise. That changed their energies by 0.00 eV at 0. In that cell they and the perfect crystal were last relaxed with four k-points in place of one, which by itself changed their energies by up to 0.01 eV. DD-RSH-CAM wasn't run in that cell, and its energies at those charges are given the same changes. Any other charge takes the change of the nearest one that was repeated.", "The defect is neutral at every Fermi level, with no level found in the gap. No positive state was found to be stable in the gap. No negative state was found to be stable in the gap (though the crossing (0/−2) lies only 0.32 eV inside the conduction band).", "Counting from the valence-band top, the study from r²SCAN's energies, in HSE06's gap of 0.5 eV, has no level in the gap.", "The defect's own relaxation in DD-RSH-CAM gained 0.00 eV at 0 and 0.01 eV at −2."]}, "run_times": ["HSE06 single point, with a search for lower states, in our DFT code (72 atoms): 204 s on 8 vCPUs (AMD EPYC).", "HSE06 relaxation, with a search for lower states, in our DFT code, 3 runs (72 atoms): 83 to 659 s each on 8 vCPUs (AMD EPYC, Intel Xeon).", "HSE06 band edges of the host in our DFT code, 2 runs (9 atoms): 5 to 23 s each on 16 vCPUs (AMD EPYC, Intel Xeon).", "HSE06 relaxation of the host's own cell in our DFT code (9 atoms): 14 s on 8 vCPUs (AMD EPYC).", "DD-RSH-CAM single point, with a search for lower states, in our DFT code (72 atoms): 238 s on 8 vCPUs (AMD EPYC).", "DD-RSH-CAM relaxation, with a search for lower states, in our DFT code, 3 runs (72 atoms): 83 to 1,204 s each on 8 vCPUs (AMD EPYC, Intel Xeon).", "DD-RSH-CAM band edges of the host in our DFT code (9 atoms): 10 s on 16 vCPUs (AMD EPYC).", "DD-RSH-CAM relaxation of the host's own cell in our DFT code (9 atoms): 30 s on 8 vCPUs (Intel Xeon).", "DD-RSH-CAM band edges of the host in our DFT code (9 atoms): 13 s on 8 vCPUs (AMD EPYC).", "HSE06 single point of a reference in our DFT code, 2 runs (2 atoms): 7 to 16 s each on 8 vCPUs (AMD EPYC).", "r²SCAN single point, with a search for lower states, in our DFT code, 2 runs (72 atoms): 38 to 112 s each on 8 vCPUs (AMD EPYC, Intel Xeon).", "r²SCAN single point of a reference in our DFT code, 2 runs (2 atoms): 3 s each on 8 vCPUs (AMD EPYC)."]}